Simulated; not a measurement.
{"formula": "ZnMnTe2", "space_group": "P-4m2", "property": "band gap", "method": {"name": "HSE06, without phonons or spin–orbit coupling, but for the values that name the coupling", "program": "dft", "known_error": "In our tests on eight chalcogenides of divalent manganese, HSE06 missed the measured gap by 0.3 eV on average, and was about 1 eV too narrow in the one oxide."}, "notes": ["Whether the gap is direct is judged in the zone of the magnetic cell, which is twice as large as the crystal's primitive cell and folds its bands.", "Excitations within a partly filled d shell can absorb light far below this gap.", "That is with the moments along c, and is only an estimate, since a magnet's band edges may be other states in the two methods.", "The remaining notes are on the crystal's structure and ground state.", "r²SCAN+rVV10 can choose the wrong magnetic order, or give one to a crystal that really has none."], "structure": {"cell": {"a": 4.34, "c": 6.246}, "sites": [["Zn", "1a", 0, 0, 0], ["Mn", "1c", 0.5, 0.5, 0.5], ["Te", "2g", 0, 0.5, 0.2419]], "relaxed_in": "r²SCAN+rVV10", "starting_structure": "a calculated one from the Materials Project"}, "values": {"band_gap_eV": 2.6, "gap_type": "direct", "least_direct_gap_eV": 2.6, "band_gap_with_spin_orbit_eV": 2.4}, "measured": ["Measured on MnZnTe2 (alloy, F-43m): optical gap 2.0 eV (UV-vis-NIR absorption edge)."], "ground_state": {"method": "r²SCAN+rVV10", "program": "dft", "energy_above_hull_meV_per_atom": 21, "band_gap_eV": 1.82, "band_gap_with_spin_orbit_eV": 1.63, "magnetic_order": "antiferromagnetic"}, "notes_on_the_results": {"notes": ["The gap with spin–orbit coupling is HSE06's, less the 0.20 eV that the coupling takes from the gap in r²SCAN+rVV10 on this structure."]}, "run_times": {"this_property": ["HSE06 single point with band energies (8 atoms, 32 k-points, bands at 3 k-points, spin-polarised): 47 s on 16 vCPUs (Intel Xeon)."]}}